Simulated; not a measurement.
{"material": "amorphous Sn₃₇Zn₃₄Si₂₉ oxide", "family": "amorphous oxide semiconductors", "design": {"base": "Zn", "second": "Sn", "second_percent": 37, "third": "Si", "third_percent": 29, "fourth": null, "fourth_percent": 0}, "nominal_atomic_percent": {"O": 62.41, "Si": 10.9, "Sn": 13.91, "Zn": 12.78}, "method": "One cell of this glass, which learned potentials quenched from the melt and DFT then relaxed. One cell's values scatter about the glass's. Springs kept the hot anions from pairing. So fast a quench leaves more disorder than a real glass has, and the composition may really crystallise or unmix. VASP then calculated the cells in r²SCAN+rVV10 at one k-point, without spin. A cell counts as relaxed if no force is over 0.15 eV/Å. A learned potential proposes how the ions follow a strain or a field, and directions in which it slides are pinned. That can leave one cell's modulus a fifth too high. The moduli are Voigt's averages, an upper bound. Neighbours are counted within 1.32 times the cation's usual distance to its three nearest anions, and their means are over the cations. The mean bond length averages each kind of bond's median. The formation energy is from the elements' crystals and molecules, whose runs had their own cutoff and k-meshes, with no correction. The electrons' responses are plain r²SCAN's. ε∞ is from our DFT code, by perturbation theory on a 3×3×3 mesh, with the cells as VASP had relaxed them. The ions' part of κ is VASP's, with Born charges from a finite field at one k-point. The spectrum is VASP's, of independent electrons on a 3×3×3 mesh, with the empty bands raised by HSE06's shift. Tauc's line is fitted where α is 30,000 to 200,000 per cm, and no gap is given where it ends well below the cells' lowest transitions. The index is at 633 nm, from our DFT code's ε∞, with that spectrum's dispersion.", "check_against_measurements": {"summary": "Against measurements on dense films and bulk glasses of oxides and oxynitrides, this method's mean error, and its root-mean-square error in a change, were: density 1% low and 5% (45 cases); Young's modulus 18% low and 21% (29 cases); index 1% high and 3% (34 cases); dielectric constant κ 3% low and 37% (76 cases); Tauc gap 13% low and 23% (31 cases, and 1 with no value). Over amorphous materials of all sorts, they were 1% high and 2% for 50 bond lengths, and 1% high and 13% for 53 coordination numbers. No formation energy or thermal conductivity was compared. Those cases had ε∞ from VASP's finite field at one k-point, so the index and κ with our DFT code's ε∞ haven't been compared with measurements.", "properties": {"density": {"bar": "met", "least_change_taken_as_resolved": "12%"}, "Young's modulus": {"bar": "missed, with an error in a change of 21% (23% among films), against a bar of 11% and 64% for predicting no change", "least_change_taken_as_resolved": "26%"}, "refractive index": {"bar": "missed, with an error in a change of 4.1% among films, against a bar of 3.5% and 19% for predicting no change", "least_change_taken_as_resolved": "7%"}, "dielectric constant κ": {"bar": "missed, with an error in a change of 37% (45% among films), against a bar of 15% and 90% for predicting no change", "least_change_taken_as_resolved": "57%"}, "mean bond length": {"bar": "missed, with an error in a change of 2.7% among films, against a bar of 2% and 22% for predicting no change", "least_change_taken_as_resolved": "4%"}, "mean coordination number": {"bar": "missed, with an error in a change of 13% (15% among films), against a bar of 10% and 69% for predicting no change", "least_change_taken_as_resolved": "17%"}}}, "atoms_in_the_cell": {"O": 63, "Si": 11, "Sn": 14, "Zn": 13}, "density_g_per_cm3": 4.973, "youngs_modulus_gpa": 91.705, "mean_coordination": 4.868, "mean_bond_length_angstrom": 1.946, "formation_energy_ev_per_atom": -2.072, "static_dielectric_constant": 10.604, "refractive_index": 1.882, "bulk_modulus_gpa": 88.505, "shear_modulus_gpa": 34.546, "electronic_dielectric_constant": 3.434, "hse06_gap_between_levels_at_gamma_ev": 3.077, "failures": [], "structure_from_the_learned_potential": {"cubic_cell_side_angstrom": 10.879, "positions_angstrom": {"O": [[10.172, 1.582, 5.127], [0.298, 1.322, 10.556], [8.347, 4.157, 6.562], [4.804, 2.537, 1.725], [6.686, 2.122, 7.187], [4.087, 2.69, 10.317], [1.934, 3.347, 0.333], [7.271, 10.131, 1.326], [6.382, 7.423, 0.344], [0.921, 9.571, 0.065], [4.694, 6.204, 8.965], [0.214, 10.279, 8.652], [8.843, 5.75, 4.582], [7.809, 0.53, 4.864], [1.209, 10.608, 6.001], [9.316, 0.679, 2.699], [6.738, 9.841, 6.589], [8.717, 0.912, 8.144], [3.908, 0.818, 5.231], [8.193, 2.89, 3.944], [4.259, 9.09, 5.131], [0.896, 7.152, 9.202], [7.805, 2.726, 0.89], [4.742, 10.861, 3.06], [0.33, 4.025, 3.803], [4.234, 9.712, 0.063], [9.27, 8.175, 1.141], [5.143, 3.498, 4.511], [2.552, 2.653, 2.585], [10.211, 3.981, 1.468], [0.954, 6.253, 1.223], [9.289, 5.981, 9.809], [9.28, 6.669, 7.072], [6.399, 9.299, 9.332], [10.708, 9.416, 3.837], [3.026, 5.339, 2.069], [7.789, 8.866, 4.213], [3.791, 5.74, 4.489], [3.191, 6.875, 10.746], [2.512, 2.924, 5.887], [5.255, 7.258, 6.577], [10.85, 4.848, 6.306], [5.605, 4.91, 0.861], [6.148, 6.425, 2.869], [9.314, 9.717, 6.253], [2.053, 4.179, 8.601], [2.96, 0.817, 0.703], [9.9, 3.375, 9.346], [0.276, 2.138, 7.386], [1.585, 8.105, 5.313], [2.43, 1.206, 8.673], [4.663, 0.072, 7.934], [8.917, 8.349, 9.076], [2.306, 10.18, 3.695], [8.109, 5.528, 1.423], [7.112, 6.472, 8.316], [3.412, 8.471, 8.441], [7.254, 3.913, 9.55], [9.235, 10.594, 10.611], [2.854, 8.111, 2.121], [6.109, 1.099, 9.983], [5.513, 4.656, 6.993], [2.842, 5.912, 6.871]], "Si": [[10.814, 10.681, 10.241], [8.683, 6.854, 8.562], [3.222, 2.426, 1.025], [8.902, 1.426, 4.049], [6.599, 6.097, 1.333], [2.52, 6.75, 1.382], [9.362, 5.393, 6.095], [3.82, 10.403, 4.276], [7.924, 9.884, 5.46], [1.116, 9.547, 4.696], [5.694, 6.117, 7.666]], "Sn": [[0.56, 3.145, 5.58], [1.247, 4.218, 2.041], [1.064, 2.664, 9.332], [3.351, 7.335, 5.517], [5.985, 3.028, 0.077], [4.023, 0.649, 9.796], [6.705, 0.28, 8.151], [3.87, 4.344, 5.916], [8.313, 2.926, 8.135], [10.387, 0.289, 6.981], [4.781, 8.04, 9.967], [8.907, 4.287, 0.004], [2.5, 6.048, 8.886], [7.954, 8.958, 10.72]], "Zn": [[4.75, 4.889, 2.927], [8.38, 0.931, 1.034], [7.538, 7.035, 4.026], [10.624, 7.275, 0.024], [6.838, 3.056, 5.439], [5.455, 10.185, 1.514], [2.848, 1.005, 6.805], [9.265, 9.415, 2.661], [4.901, 9.182, 7.069], [1.57, 8.923, 8.927], [2.339, 9.85, 1.424], [4.229, 2.02, 3.599], [9.205, 4.381, 3.124]]}}, "structure_relaxed_by_dft": {"cubic_cell_side_angstrom": 10.853, "positions_angstrom": {"O": [[10.123, 1.586, 5.13], [0.302, 1.323, 10.546], [8.354, 4.146, 6.541], [4.785, 2.6, 1.735], [6.668, 2.114, 7.178], [4.075, 2.672, 10.286], [1.927, 3.348, 0.332], [7.251, 10.105, 1.34], [6.368, 7.422, 0.353], [0.916, 9.541, 0.083], [4.69, 6.181, 8.936], [0.212, 10.255, 8.64], [8.822, 5.745, 4.567], [7.771, 0.534, 4.845], [1.204, 10.585, 5.988], [9.304, 0.688, 2.69], [6.712, 9.816, 6.579], [8.701, 0.904, 8.136], [3.92, 0.798, 5.237], [8.157, 2.897, 3.925], [4.266, 9.047, 5.097], [0.897, 7.145, 9.173], [7.776, 2.733, 0.891], [4.735, 10.845, 3.04], [0.329, 4.019, 3.802], [4.204, 9.673, 0.045], [9.241, 8.146, 1.147], [5.133, 3.476, 4.506], [2.527, 2.643, 2.589], [10.191, 3.954, 1.454], [0.957, 6.247, 1.228], [9.271, 5.978, 9.792], [9.27, 6.672, 7.049], [6.388, 9.275, 9.309], [10.679, 9.393, 3.816], [3.028, 5.309, 2.047], [7.748, 8.843, 4.197], [3.759, 5.694, 4.455], [3.191, 6.869, 10.723], [2.505, 2.9, 5.874], [5.259, 7.215, 6.531], [10.85, 4.851, 6.298], [5.596, 4.915, 0.808], [6.112, 6.39, 2.868], [9.284, 9.692, 6.229], [2.062, 4.173, 8.577], [2.966, 0.813, 0.726], [9.887, 3.383, 9.324], [0.269, 2.136, 7.377], [1.589, 8.086, 5.302], [2.413, 1.198, 8.663], [4.648, 0.069, 7.92], [8.902, 8.351, 9.053], [2.303, 10.167, 3.684], [8.092, 5.519, 1.436], [7.107, 6.456, 8.295], [3.41, 8.437, 8.399], [7.239, 3.902, 9.516], [9.202, 10.58, 10.59], [2.875, 8.085, 2.148], [6.1, 1.09, 9.98], [5.511, 4.615, 6.982], [2.844, 5.901, 6.847]], "Si": [[10.786, 10.657, 10.232], [8.675, 6.852, 8.54], [3.206, 2.43, 1.03], [8.869, 1.435, 4.035], [6.579, 6.088, 1.331], [2.528, 6.733, 1.387], [9.359, 5.394, 6.075], [3.825, 10.372, 4.262], [7.889, 9.862, 5.441], [1.111, 9.523, 4.681], [5.695, 6.086, 7.639]], "Sn": [[0.553, 3.134, 5.574], [1.238, 4.216, 2.04], [1.06, 2.665, 9.313], [3.348, 7.298, 5.47], [5.965, 3.03, 0.063], [4.005, 0.636, 9.777], [6.689, 0.278, 8.142], [3.863, 4.32, 5.905], [8.305, 2.919, 8.111], [10.356, 0.282, 6.971], [4.783, 8.012, 9.934], [8.885, 4.284, 0.005], [2.501, 6.046, 8.855], [7.936, 8.938, 10.703]], "Zn": [[4.744, 4.818, 2.897], [8.347, 0.94, 1.038], [7.492, 7.01, 4.033], [10.621, 7.289, 0.029], [6.824, 3.056, 5.43], [5.426, 10.149, 1.491], [2.837, 0.993, 6.795], [9.216, 9.401, 2.657], [4.885, 9.149, 7.04], [1.584, 8.92, 8.897], [2.327, 9.836, 1.458], [4.201, 2.006, 3.597], [9.168, 4.387, 3.104]]}}, "run_times": ["r²SCAN response to a field in our DFT code, 4 runs (101 atoms): 27 to 34 s each on one H100."]}